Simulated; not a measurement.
{"formula": "CsAg2IBr2", "space_group": "P2_1/m", "property": "effective masses", "method": {"name": "r²SCAN+rVV10 without spin–orbit coupling or phonons, as the bare bands' conductivity masses, averaged over each edge's carriers at 300 K", "program": "The DFT code and BoltzTraP2 26.3.1", "known_error": "In our tests against HSE06 with spin–orbit coupling, r²SCAN's mean masses were 8% off for the electrons of 12 semiconductors and 13% off for the holes of nine, which were mostly too light."}, "notes": ["A carrier's mass is the harmonic mean over directions.", "The distance to the next band is the least at one k-point, among the states within 0.1 eV of the edge.", "Spin–orbit coupling on its heavy atoms can change the masses markedly.", "The remaining notes are on the crystal's structure and ground state.", "r²SCAN+rVV10 puts Cu's and Ag's filled d levels too high, so such a compound's gap is typically 1 to 2 eV too narrow, and can close.", "With spin–orbit coupling a gap in r²SCAN+rVV10 is usually too narrow, so it needn't be nearer the real one than the gap without."], "values": {"electron_mass_mₑ": 0.41, "electron_masses_by_direction_mₑ": {"at 2° from [10−1]": 0.36, "at 5° from [101]": 0.43, "along b": 0.46}, "electron_density_of_states_mass_mₑ": 0.4, "effective_density_of_conduction_states_at_300_K_per_cm3": 6.3e+18, "conduction_bottom_at": "Γ", "distance_to_the_next_conduction_band_eV": 1.57, "hole_mass_mₑ": 1.7, "hole_masses_by_direction_mₑ": {"along c": 0.77, "along b": 2.5, "normal to the bc plane": 38}, "hole_density_of_states_mass_mₑ": 2.8, "effective_density_of_valence_states_at_300_K_per_cm3": 1.2e+20, "valence_top_at": "Γ", "distance_to_the_next_valence_band_eV": 0.12}, "structure": {"cell": {"a": 8.17, "b": 5.982, "c": 8.655, "beta": 108.31}, "sites": [["Cs", "2e", 0.1594, 0.25, 0.3352], ["Ag", "4f", 0.3934, 0.0005, 0.8315], ["I", "2e", 0.7108, 0.25, 0.9206], ["Br", "2e", 0.1002, 0.25, 0.7325], ["Br", "2e", 0.6228, 0.25, 0.43]], "relaxed_in": "r²SCAN+rVV10", "starting_structure": "a calculated one, made by putting other elements into a structure from the Materials Project or the Crystallography Open Database and relaxing it with the learned potential PET-OMat"}, "ground_state": {"method": "r²SCAN+rVV10", "program": "dft", "energy_above_hull_meV_per_atom": 0, "magnetic_order": "none"}, "run_times": {"this_property": ["r²SCAN+rVV10 single point with band energies, 6 runs (12 atoms, 24 k-points): from 10 s (bands at 46 k-points) to 41 s (bands at 263 k-points) on 16 vCPUs (Intel Xeon), summing to 2.4 min.", "BoltzTraP2, band interpolation and Boltzmann transport (12 atoms, 6 bands, 613 irreducible k-points): 18 s on 4 vCPUs (Intel Xeon).", "Together these used 40 vCPU-minutes."]}}